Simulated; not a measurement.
{"property": "formation energy and charge levels of a defect in a 2D semiconductor or insulator", "host": "monolayer SnSe₂ (1T)", "formula": "SnSe2", "defect": "an adatom of Cr", "symbol": "Cr_ad", "series": ["Adatoms on monolayer SnSe₂, with what is put in changing", "Monolayers with Cr as an adatom, with the host changing"], "method": "Plane-wave PAW DFT in our DFT code, on a free-standing monolayer that repeats only in its plane, with no symmetry and no vibrations. r²SCAN+rVV10 made 121 rough relaxations in a cell of 36 sites at one k-point, from different sites, remade bonds, random moves and net spins, and from the lowest neutral shapes among 120 relaxations in a learned potential. The search had no starts from the learned potential PET-MAD. In 3,051 other cases its starts gave a neutral form over 0.1 eV (4% of a typical gap) below the other first starts' in 1.0%, and such a form of another defect in 2.4%. That test covered only neutral states. r²SCAN+rVV10 relaxed the lowest few at each charge in the main cell of 108 sites at Γ, and HSE06, which has no dispersion here, relaxed the lowest few of those, and each charge's shape at the next. r²SCAN+rVV10 also tried HSE06's lowest. rev-vdW-DF2 relaxed only r²SCAN+rVV10's lowest, or failing that HSE06's. Each of these three functionals has its own lattice, which is held. Forces were brought under 0.025 eV/Å. The charges from −2 to +2 were tried. The screened hybrid is a single point on HSE06's structure. It is r²SCAN with a share of exact exchange that follows the sheet's calculated screening, from 10% at short range to 100% at long range. Spin–orbit coupling is only in the values that name it, which are single points with any moment along the normal. Each listed charge's lowest state in the main cell was tested by our DFT code's search for lower electronic states. A charged cell is corrected to a lone defect by our own form of the dielectric-slab correction (after Komsa and others, Phys. Rev. X 4, 031044), with r²SCAN+rVV10's static polarisabilities and the far atoms' potentials.", "lab_check_and_known_error": "This kind missed its lab check for levels, sites and ionisation energies, and passed it for the type of doping. The levels were measured by tunnelling in Mo and W dichalcogenides on substrates, while these sheets are free, and are themselves uncertain by 0.1 to 0.35 eV. With spin–orbit shifts added, HSE06's one-electron levels missed 21 measured depths by 0.30 eV on average (14% of the gap, against a mark of 10%), mostly by being shallower, and ordered 87% of clearly different pairs rightly. Its charge transition levels missed 12 by 0.29 eV (15%), the screened hybrid's by 0.27 (14%), and both ordered only 55% rightly. HSE06 had the measured type of doping in 24 of 26 cases, and the site, shape or spin in 10 of 14, some of them measured on thicker crystals, and two hosts' ionisation energies missed by 3% on average. Before doubtful measurements were set aside those were 25 of 29, 10 of 15 and, for three hosts, 6%. No formation energy was checked against a measurement. In r²SCAN+rVV10, and mostly in Mo and W dichalcogenides, a cell about twice as large moved formation energies and levels by 0.02 eV on average (under 1% of the mean energy or gap), though a shallow carrier's can move by 0.2. In that functional VASP repeated 49 formation energies to 0.02 eV on average (0.7% of their mean size), and 99 levels to under 0.01 eV (0.3% of the gap). In 59 cases from across this kind, a search with three times the starts found an HSE06 state that was over 0.1 eV lower (4% of a typical gap) at 10 of 195 charges, by up to 0.85 eV, though at none in a Mo or W dichalcogenide.", "definitions": "A defect counts as named while its guests stay near their sites and no other atom leaves its own by most of a bond. Other defects of the same atoms, such as swaps, weren't searched in full. Charge transition levels are thermodynamic, between the lowest shapes and spins found at each charge, and include the weakly screened energy of charging a sheet in vacuum. Of the band gaps, only the screened hybrid's and G₀W₀'s have that energy too, so a level just beyond another method's edge (a negative depth) can be inside a free sheet's gap. The screened hybrid's depths can be a few tenths of an eV too large, as its gap is mostly wider than G₀W₀'s and lacks spin–orbit coupling. A substrate or a dielectric would narrow the gap, and make donors and acceptors shallower. A carrier spreads over the cell if its mean weight on the outer half of the atoms is over 60% of that on all. A charge that is only such a carrier isn't counted, and a method that doesn't hold a charge has no value for its levels. A defect that is positive at mid-gap acts as a donor, and one that is negative as an acceptor, while a neutral one may still be a deep trap. There two charges are given where a level lies within 0.1 eV, and a neutral defect's spread carrier counts as given up. The screening length is 2π times the in-plane polarisability. One-electron levels are Kohn–Sham eigenvalues above that method's valence band, aligned by the far atoms with no charge correction. They're among the ten bands on either side of the last filled one, less those that spread over the cell. Without spin or spin–orbit coupling each holds two electrons. HSE06's solid reservoirs have r²SCAN+rVV10's cells, which are scaled to its own minimum unless they hold layers, chains or molecules. In a limit that is rich in one of the host's elements, the monolayer sets the other's, and no further compound is considered. A method in which the monolayer is unstable against its elements has no such limits. Heights count from the bent sheet, and nearest atoms are in Å from the defect's middle, with z along the normal. Moments are Hirshfeld's. A small v is a vacancy.", "notes": ["The functionals differ over magnetic metals, and HSE06 suits them least, so formation energies from metallic Cr are less sure, though the levels don't rest on that. In HSE06, r²SCAN+rVV10 and rev-vdW-DF2 that metal has 3.2, 2.4 and 0.7 μB, and a cohesion of 2.8, 3.7 and 4.3 eV an atom.", "Cr_ad(+2) is counted, in r²SCAN+rVV10 and the runs that start from it, with a net spin of 2 μB and another shape. There: One Cr lies 0.34 Å beyond the sheet's outer plane of atoms, in line with a site of Sn along the normal, with 3 Se at 2.32 Å and 1 Sn at 2.56 Å. Of the host's atoms, these have drawn apart: Se–Sn from 2.71 to 3.39 Å (×2) and Se–Sn from 2.71 to 3.40 Å.", "Cr_ad(0) ended with other moments in rev-vdW-DF2 than it started with.", "At the charge -1, r²SCAN+rVV10 didn't hold a further electron at the defect.", "At the charge -2, r²SCAN+rVV10 didn't hold a further electron at the defect."], "host_values": {"lattice_constants_Å": {"HSE06": [3.823], "r²SCAN+rVV10": [3.815], "rev-vdW-DF2": [3.848]}, "bonds_in_HSE06_Å": {"Sn–Se": [2.7]}, "band_gap_eV": {"HSE06": 1.52, "screened hybrid": 2.36, "r²SCAN+rVV10": 1.1, "rev-vdW-DF2": 0.71, "r²SCAN+rVV10 with spin–orbit coupling": 1.08, "G₀W₀ from r²SCAN, on HSE06's structure": 2.19}, "valence_band_from_the_vacuum_eV": {"HSE06": -6.58, "screened hybrid": -7.05, "r²SCAN+rVV10": -6.34, "rev-vdW-DF2": -6.17, "r²SCAN+rVV10 with spin–orbit coupling": -6.29}, "static_screening_length_in_r²SCAN+rVV10_Å": 57.8, "carriers_trapped_by_the_perfect_sheet": {"about": "In the same cells and methods, the sheet with no defect was searched for a pair of holes or of electrons that traps itself, from joined atoms and broken bonds, and in HSE06 for a single carrier, from a few distortions. A positive depth means that they are lower trapped than in the band, and a negative one that the state is metastable. No barrier to trapping was calculated, and none of this was checked against a measurement.", "states": [{"carriers": "two holes", "structure_in_HSE06": "Of the host's atoms, these have drawn together: Se–Se from 3.82 to 2.39 Å. Of the host's atoms, these have drawn apart: Se–Sn from 2.70 to 3.85 Å (×2). The sheet bends by 0.2 Å across the cell.", "transition": "(+2/0)", "above_the_valence_band_eV": {"HSE06": -0.08, "screened hybrid": 0.24, "r²SCAN+rVV10": -0.44}}]}, "formation_energy_eV_per_formula_unit": {"HSE06": -1.22, "r²SCAN+rVV10": -1.11, "rev-vdW-DF2": -0.81}}, "formation_energy_when_neutral_eV": {"caution": "Some of these results are doubtful; see the notes after them.", "from bcc Cr": {"HSE06": 0.03, "r²SCAN+rVV10": 0.32, "rev-vdW-DF2": 0.41}, "notes_on_the_results": {"caution": ["At the charge 0 the adatom has sunk in and pushed the atom under it towards the other face, nearly as a split interstitial, so this isn't a plain adatom's value."]}}, "energy_released_as_the_free_neutral_atom_joins_the_sheet_eV": {"HSE06": 2.78, "r²SCAN+rVV10": 3.43, "rev-vdW-DF2": 3.93}, "charge_with_the_Fermi_level_at_mid_gap": {"HSE06": "+1 or 0", "screened hybrid": "+1 or 0", "r²SCAN+rVV10": "+1 or 0", "rev-vdW-DF2": "+1 or 0"}, "charges_stable_within_the_gap": {"HSE06": [2, 1, 0], "screened hybrid": [2, 1, 0]}, "charge_transition_levels": [{"transition": "(+2/+1)", "caution": "Some of these results are doubtful; see the notes after them.", "from_the_vacuum_eV": {"HSE06": -6.26, "screened hybrid": -6.55, "r²SCAN+rVV10": -6.64, "rev-vdW-DF2": -6.45, "r²SCAN+rVV10 with spin–orbit coupling": -6.63}, "above_the_valence_band_eV": {"HSE06": 0.32, "screened hybrid": 0.5, "r²SCAN+rVV10": -0.31, "rev-vdW-DF2": -0.27, "r²SCAN+rVV10 with spin–orbit coupling": -0.33}, "below_the_conduction_band_eV": {"HSE06": 1.2, "screened hybrid": 1.86, "r²SCAN+rVV10": 1.41, "rev-vdW-DF2": 0.99, "r²SCAN+rVV10 with spin–orbit coupling": 1.41}, "notes_on_the_results": {"caution": ["At the charge +1 the adatom has sunk in and pushed the atom under it towards the other face, nearly as a split interstitial, so this level may join two forms. At the charge +2, r²SCAN+rVV10 has another shape or spin than HSE06, and rev-vdW-DF2 starts from that."]}}, {"transition": "(+1/0)", "caution": "Some of these results are doubtful; see the notes after them.", "from_the_vacuum_eV": {"HSE06": -5.85, "screened hybrid": -5.87, "r²SCAN+rVV10": -5.81, "rev-vdW-DF2": -5.87, "r²SCAN+rVV10 with spin–orbit coupling": -5.8}, "above_the_valence_band_eV": {"HSE06": 0.73, "screened hybrid": 1.17, "r²SCAN+rVV10": 0.53, "rev-vdW-DF2": 0.3, "r²SCAN+rVV10 with spin–orbit coupling": 0.5}, "below_the_conduction_band_eV": {"HSE06": 0.79, "screened hybrid": 1.19, "r²SCAN+rVV10": 0.58, "rev-vdW-DF2": 0.41, "r²SCAN+rVV10 with spin–orbit coupling": 0.58}, "notes_on_the_results": {"caution": ["At the charges +1 and 0 the adatom has sunk in and pushed the atom under it towards the other face, nearly as a split interstitial, so this isn't a plain adatom's value."]}}], "agreement_of_the_methods": "HSE06, r²SCAN+rVV10 and rev-vdW-DF2 agree on the sign of the formation energy from the elements, and span 0.38 eV, or 93% of the largest. HSE06, screened hybrid, r²SCAN+rVV10 and rev-vdW-DF2 agree on its charge at mid-gap, though a level lies close to there. From the vacuum, the 4 functionals' (+2/+1) levels span 0.38 eV, or 25% of HSE06's gap. From the vacuum, the 4 functionals' (+1/0) levels span 0.06 eV, or 4% of HSE06's gap.", "states": [{"charge": 2, "method": "HSE06", "net_spin_μB": 4, "structure": "One Cr lies 0.38 Å beyond the sheet's outer plane of atoms, in a hollow, with 4 Se at 2.46 (×2) and 2.66 (×2) Å and 1 Sn at 3.15 Å. Of the host's atoms, these have drawn apart: Se–Sn from 2.70 to 3.92 Å, Se–Sn from 2.70 to 4.01 Å and Se–Sn from 2.70 to 4.02 Å. The sheet bends by 0.2 Å across the cell.", "largest_moments_μB": ["Cr 3.80", "Se 0.06"], "Bader_charges_e": ["Cr +1.08"], "one_electron_levels_in_the_gap_eV": {"HSE06": [], "r²SCAN+rVV10 with spin–orbit coupling": ["0.65 (×2): empty"]}, "charge_correction_eV": 2.23, "nearest_atoms": ["Cr 0.00 0.00 1.94", "Se 1.37 -2.05 1.88", "Se -1.09 2.21 1.88", "Se 2.29 1.32 2.08", "Se -2.23 -1.29 1.28", "Sn -1.09 -0.63 -0.95", "Se 1.07 0.62 -1.29", "Sn 3.03 -0.61 0.39", "Sn 0.99 2.93 0.39"], "next_states_found": [{"higher_by_eV": {"HSE06": 0.32}, "net_spin_μB": 4, "structure": "One Cr lies 1.34 Å beyond the sheet's outer plane of atoms, in line with a site of Se on the sheet's far side along the normal, with 3 Se at 2.44 (×2) and 2.56 Å. Of the host's atoms, these have drawn apart: Se–Sn from 2.70 to 3.28 Å (×2). The sheet bends by 0.2 Å across the cell."}, {"higher_by_eV": {"HSE06": 0.66}, "net_spin_μB": 2, "structure": "One Cr lies 0.43 Å beyond the sheet's outer plane of atoms, in line with a site of Sn along the normal, with 3 Se at 2.34 Å and 1 Sn at 2.62 Å. Of the host's atoms, these have drawn apart: Se–Sn from 2.70 to 3.36 Å (×2) and Se–Sn from 2.70 to 3.37 Å. Its moments are opposed (a broken-symmetry state), so this isn't a true gap between multiplets."}]}, {"charge": 1, "method": "HSE06", "net_spin_μB": 3, "structure": "One Cr lies 0.37 Å beyond the sheet's outer plane of atoms, in line with a site of Sn along the normal, with 3 Se at 2.43 Å and 1 Sn at 2.62 Å. Of the host's atoms, these have drawn apart: Se–Sn from 2.70 to 3.33 Å and Se–Sn from 2.70 to 3.50 Å (×2).", "largest_moments_μB": ["Cr 3.36", "Sn -0.12", "Se -0.08", "Se -0.05"], "Bader_charges_e": ["Cr +1.05"], "one_electron_levels_in_the_gap_eV": {"HSE06": ["0.12: up, filled, 80% on Se, 12% on Cr, 8% on Sn", "1.38: up, empty, 57% on Se, 25% on Sn, 18% on Cr", "0.06: down, filled, 63% on Se, 23% on Sn, 14% on Cr"], "r²SCAN+rVV10 with spin–orbit coupling": ["0.31: filled", "0.86: empty"]}, "charge_correction_eV": 0.59, "nearest_atoms": ["Cr 0.00 0.00 1.87", "Se 0.22 2.41 1.73", "Se -1.98 -1.40 1.72", "Se 2.10 -1.22 1.68", "Sn 0.12 -0.07 -0.74", "Sn -1.80 3.28 0.04", "Sn -3.74 -0.09 0.04"], "next_states_found": [{"higher_by_eV": {"HSE06": 0.31}, "net_spin_μB": 5, "structure": "One Cr lies 0.38 Å beyond the sheet's outer plane of atoms, in a hollow, with 4 Se at 2.46 (×2) and 2.66 (×2) Å and 1 Sn at 3.17 Å. Of the host's atoms, these have drawn apart: Se–Sn from 2.70 to 3.90 Å and Se–Sn from 2.70 to 4.03 Å (×2). The sheet bends by 0.2 Å across the cell."}, {"higher_by_eV": {"HSE06": 0.33}, "net_spin_μB": 3, "structure": "One Cr lies 0.37 Å beyond the sheet's outer plane of atoms, in a hollow, with 4 Se at 2.46 (×2) and 2.66 (×2) Å and 1 Sn at 3.17 Å. Of the host's atoms, these have drawn apart: Se–Sn from 2.70 to 3.88 Å, Se–Sn from 2.70 to 4.03 Å and Se–Sn from 2.70 to 4.04 Å. The sheet bends by 0.2 Å across the cell. Its moments are opposed (a broken-symmetry state), so this isn't a true gap between multiplets."}]}, {"charge": 0, "method": "HSE06", "net_spin_μB": 4, "structure": "One Cr lies 0.41 Å beyond the sheet's outer plane of atoms, in line with a site of Sn along the normal, with 3 Se at 2.50 Å and 1 Sn at 2.60 Å. Of the host's atoms, these have drawn apart: Se–Sn from 2.70 to 3.44 Å (×3).", "largest_moments_μB": ["Cr 3.84"], "Bader_charges_e": ["Cr +0.92"], "one_electron_levels_in_the_gap_eV": {"HSE06": ["0.51 (×2): up, filled, 56% on Se, 35% on Cr, 9% on Sn", "0.29: down, filled, 62% on Se, 26% on Sn, 12% on Cr"], "r²SCAN+rVV10 with spin–orbit coupling": ["0.07: filled", "0.66 (×2): filled"]}, "nearest_atoms": ["Cr 0.00 0.00 1.96", "Se 0.00 2.49 1.74", "Se 2.16 -1.24 1.74", "Se -2.16 -1.24 1.74", "Sn 0.00 0.00 -0.64"]}], "lowest_neutral_shapes_of_the_search": [{"method": "r²SCAN+rVV10, roughly, in the small cell", "above_the_lowest_eV": 0.0, "net_spin_μB": 4, "structure": "One Cr lies 0.34 Å beyond the sheet's outer plane of atoms, in line with a site of Sn along the normal, with 3 Se at 2.43 Å and 1 Sn at 2.57 Å. Of the host's atoms, these have drawn apart: Se–Sn from 2.71 to 3.44 Å (×3)."}, {"method": "r²SCAN+rVV10, roughly, in the small cell", "above_the_lowest_eV": 0.75, "net_spin_μB": 4, "structure": "One Cr lies 0.44 Å beyond the sheet's outer plane of atoms, in a hollow, with 3 Se at 2.42 (×2) and 2.76 Å and 1 Sn at 2.63 Å. Of the host's atoms, these have drawn apart: Se–Sn from 2.71 to 3.38 Å and Se–Sn from 2.71 to 3.40 Å."}, {"method": "r²SCAN+rVV10, roughly, in the small cell", "above_the_lowest_eV": 0.85, "net_spin_μB": 2, "structure": "One Cr lies 0.26 Å beyond the sheet's outer plane of atoms, in a hollow, with 4 Se at 2.41 (×2), 2.58 and 2.85 Å and 1 Sn at 2.59 Å. Of the host's atoms, these have drawn apart: Se–Sn from 2.71 to 3.21 Å, Se–Sn from 2.71 to 3.55 Å, Se–Sn from 2.71 to 3.56 Å and Se–Sn from 2.71 to 3.57 Å. The sheet bends by 0.2 Å across the cell."}, {"method": "r²SCAN+rVV10, roughly, in the small cell", "above_the_lowest_eV": 1.08, "net_spin_μB": 6, "structure": "One Cr lies 1.33 Å beyond the sheet's outer plane of atoms, in line with a site of Se on the sheet's far side along the normal, with 3 Se at 2.52 Å."}], "run_times": ["r²SCAN+rVV10 single point in our DFT code (36 atoms): 18 s on 4 vCPUs (AMD EPYC).", "r²SCAN+rVV10 rough relaxations of the search, up to eight in turn, in our DFT code, 21 runs (37 atoms): 92 to 1,596 s each on 4 vCPUs (AMD EPYC 9755).", "relaxations with a learned potential, and not DFT (37 atoms): 2 s on one shared H100.", "r²SCAN+rVV10 single point in our DFT code, 5 runs (108 to 109 atoms): 45 to 207 s each on 16 vCPUs (AMD EPYC, AMD EPYC 9755, Intel Xeon 6975P-C).", "r²SCAN+rVV10 relaxation in our DFT code, 17 runs (109 atoms): 331 to 780 s each on 16 vCPUs (AMD EPYC 9755, Intel Xeon 6975P-C).", "HSE06 single point in our DFT code (108 atoms): 14 s on one H200.", "HSE06 relaxation in our DFT code, 11 runs (109 atoms): 20 to 40 s each on one H100.", "HSE06 search for a lower electronic state in our DFT code, 3 runs (109 atoms): 45 to 55 s each on one H100.", "r²SCAN+rVV10 search for a lower electronic state in our DFT code, 3 runs (109 atoms): 664 to 718 s each on 16 vCPUs (AMD EPYC 9755).", "screened hybrid single point in our DFT code (108 atoms): 36 s on one H200.", "screened hybrid single point with a search for a lower electronic state in our DFT code, 3 runs (109 atoms): 114 to 160 s each on one H100.", "rev-vdW-DF2 single point in our DFT code (108 atoms): 47 s on 16 vCPUs (AMD EPYC).", "rev-vdW-DF2 relaxation with a search for a lower electronic state in our DFT code, 3 runs (109 atoms): 417 to 459 s each on 16 vCPUs (AMD EPYC 9755).", "r²SCAN+rVV10 spin–orbit single point in our DFT code (108 atoms): 14 s on one H200.", "r²SCAN+rVV10 spin–orbit single point with a search for a lower electronic state in our DFT code, 3 runs (109 atoms): 38 to 41 s each on one H100."]}